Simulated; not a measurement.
{"formula": "Pt3Cu6Au", "space_group": "P2_1/m", "property": "plasma frequency and Fermi velocity", "method": {"name": "r²SCAN", "program": "The DFT code and BoltzTraP2 26.3.1", "known_error": "In our tests on 28 metals, its plasma frequencies missed the measured ones by 13% in the median and were mostly too high, most of all in the magnets Fe and FeSn, at 1.7 and 2.6 times the measured."}, "notes": ["BoltzTraP2 interpolated the bands from 4318 irreducible k-points. The sums over the Fermi surface are at 300 K, without spin–orbit coupling. The plasma frequency is Drude's, unscreened. All electrons are taken to have one mean free path λ, which isn't calculated. Correlations that make electrons heavier are left out."], "values": {"plasma_frequency_eV": 5.16, "rms_fermi_velocity_1e5_m_per_s": 6.36, "resistivity_times_mean_free_path_1e-16_ohm_m2": 12.6, "lowest_plasma_frequency_eV": 4.81, "highest_plasma_frequency_eV": 5.42, "resistivity_times_mean_free_path_along_best_axis_1e-16_ohm_m2": 11.4, "resistivity_times_mean_free_path_along_worst_axis_1e-16_ohm_m2": 13.9}, "structure": {"cell": {"a": 8.136, "b": 3.858, "c": 8.493, "beta": 93.27}, "sites": [["Pt", "2e", 0.052, 0.25, 0.3992], ["Pt", "2e", 0.2535, 0.25, 0.9898], ["Pt", "2e", 0.8467, 0.25, 0.8036], ["Cu", "2e", 0.1465, 0.25, 0.7011], ["Cu", "2e", 0.3521, 0.25, 0.2917], ["Cu", "2e", 0.5497, 0.25, 0.9071], ["Cu", "2e", 0.6531, 0.25, 0.1988], ["Cu", "2e", 0.7529, 0.25, 0.4987], ["Cu", "2e", 0.9494, 0.25, 0.1017], ["Au", "2e", 0.4456, 0.25, 0.6084]], "relaxed_in": "r²SCAN", "starting_structure": "a calculated one from the Alexandria database"}, "ground_state": {"method": "r²SCAN", "program": "dft", "energy_above_hull_meV_per_atom": 12, "magnetic_order": "none"}, "notes_on_the_results": {"notes": ["The plasma frequency is 5.42 eV along b, 5.23 at 15° from the normal to the bc plane and 4.81 at 15° from c, with a root mean square of 5.16. On their own k-mesh, these sums have 0.34 states per eV and atom at the Fermi level.", "The resistivity times λ is 11.4 × 10⁻¹⁶ Ω m² along b, 12.7 at 2° from the normal to the bc plane and 13.9 at 2° from c, with a harmonic mean of 12.6."]}, "run_times": {"this_property": ["r²SCAN single point with band energies, 22 runs (20 atoms, 180 k-points): from 37 s (bands at 88 k-points) to 2.6 min (bands at 394 k-points) on 16 vCPUs, summing to 37 min.", "BoltzTraP2, band interpolation and Boltzmann transport, 4 runs (20 atoms, 11 bands): from 5 s (88 irreducible k-points) to 17 s (1,576 irreducible k-points) on 4 vCPUs (AMD EPYC), summing to 42 s.", "BoltzTraP2, band interpolation and Boltzmann transport (20 atoms, 11 bands, 4,318 irreducible k-points): 54 s on 32 vCPUs (Intel Xeon).", "Together these used 10 vCPU-hours."]}}